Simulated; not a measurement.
{"formula": "TeSe4", "space_group": "Cc", "property": "large polarons", "method": {"name": "r²SCAN+rVV10, by Fröhlich's model and Feynman's solution of it, from the band masses, the Born charges and the vibrations at Γ, with the response to a field in r²SCAN", "program": "dft", "known_error": "In our tests on six simple semiconductors and halides, the electrons' coupling lay within 20% of the value that follows from measurements in five (listed by Devreese, arXiv:cond-mat/0004497) and was half of it in CuCl (whose measured phonon we took from memory), and holes, edges of d or f bands and compounds of Pb, Bi or Po weren't tested."}, "notes": ["Spin–orbit coupling is left out. Where an edge is made of the levels of Te or Se, other than s levels, it can change that carrier's mass severalfold, and the other values change with the mass.", "Masses are in electron masses, at the polar phonons' energy from each band edge, and α is the Fröhlich coupling. The model leaves out short-range forces, which can trap a carrier whatever its α.", "Here k is in the reciprocal vectors of the cell that is given.", "The remaining notes are on the crystal's structure and ground state.", "Without spin–orbit coupling, a narrow gap in r²SCAN+rVV10 of a compound of Sb, Te, Hg or Tl can be too wide as well as too narrow."], "caution": "Some of these results are doubtful; see the notes after them.", "values": {"electron_frohlich_coupling": 1.08, "electron_polaron_binding_meV": 17, "electron_polaron_mass_m_e": 1.7, "hole_frohlich_coupling": null, "hole_polaron_binding_meV": null, "hole_polaron_mass_m_e": null, "mean_longitudinal_polar_phonon_meV": 16}, "structure": {"cell": {"a": 14.878, "b": 4.822, "c": 10.174, "beta": 118.16}, "sites": [["Te", "4a", 0, 0.2116, 0], ["Se", "4a", 0.0762, 0.4433, 0.7494], ["Se", "4a", 0.1505, 0.1501, 0.6499], ["Se", "4a", 0.3561, 0.4734, 0.5494], ["Se", "4a", 0.3942, 0.305, 0.7836]], "relaxed_in": "r²SCAN+rVV10", "starting_structure": "a calculated one from the Alexandria database"}, "ground_state": {"method": "r²SCAN+rVV10", "program": "dft", "energy_above_hull_meV_per_atom": 117, "magnetic_order": "none"}, "notes_on_the_results": {"notes": ["ε∞ is 10.86 and ε₀ is 16.5, and 1/ε∞ − 1/ε₀, as a mean over directions, is 0.0302. The longitudinal polar modes that screen most lie between 6 and 25 meV. One mean stands for them only roughly.", "Electrons, at a point near k = (1, 0.13, 0): the conductivity mass is 1.4, and α uses ⟨√m⟩² = 1.4. Summed over the polar modes, α is 1.08, and with a mean phonon of 16 meV the length √(ħ/2mω) is 13.0 Å. The polaron is bound by 17.5 meV, and its mass is 1.7. With the band's anisotropy, the coupling adds to the polaron's mass, to first order, as α = 1.27 would in a round band. By direction and band, the masses run from about 0.63 to 2.7 or more, so one mass stands for them only roughly. At 0.23 Å⁻¹ from this edge the band is still within 0.02 eV of it, where even the heaviest fitted mass would put it 0.08 eV away. So the band is flatter along that way than the model takes it to be, or has another valley there, and these carriers' values are rough.", "Holes, at the zone-boundary point k = (0.5, 0.5, 0): the conductivity mass is 0.83, and α uses ⟨√m⟩² = 1.8. Summed over the polar modes, α is 1.22, and with a mean phonon of 16 meV the length √(ħ/2mω) is 11.6 Å. The polaron is bound by 19.8 meV, and its mass is 1.2. With the band's anisotropy, the coupling adds to the polaron's mass, to first order, as α = 1.99 would in a round band. By direction and band, the masses run from about 0.39 to 100 or more, so one mass stands for them only roughly. The conductivity mass and the polaron's mass are unsure, since they depend on how the band is interpolated and averaged between the calculated directions. The band is no ellipsoid, and by a rough estimate its warping could change the polaron's mass by over a fifth. None of these numbers for the holes counts as a value, since in some directions their band turns back short of the energy at which its mass is fitted, so that the fitted masses jump from one direction to the next.", "Each band within 0.12 eV of an edge is calculated out to 0.4 Å⁻¹ from it, and interpolated smoothly between the calculated directions. The conductivity mass is from the carriers' mean squared speed in those bands, by Boltzmann's weights. Their kT is set to two fifths of the phonons' energy, so that a parabolic band's current would be carried at that energy.", "For the coupling and the range of masses, a band is taken as a parabola in each direction, which understates α and the polaron's mass where it flattens further out. Where it doesn't reach the phonons' energy, the parabola is fitted where it comes nearest to that, and is rough. In the coupling, a split-off band counts by its Boltzmann factor at 300 K, or is left out if it's over 0.04 eV away and flat in some direction. A polaron's mass is the conductivity mass times the factor that Feynman's whole solution gives for the ellipsoid that best fits its band.", "The stiffness against its softest strain is too small, or too uncertain, to tell whether the structure is mechanically stable.", "With so narrow a calculated gap, ε∞ and a light band's mass can be far off, and the polarons' values with them."]}, "run_times": {"this_property": ["r²SCAN+rVV10 finite-difference Γ-point phonons with their ground state (10 atoms, 81 k-points): 10 s on one H100 GPU.", "r²SCAN DFPT permittivity and Born charges with their ground state (10 atoms, 81 k-points, 375-point k-mesh for the density and further k-points of its own for the field's response): 10 s on one H100 GPU.", "r²SCAN+rVV10 single point with band energies, 2 runs (10 atoms, 81 k-points): 20 s (bands at 197 k-points) and 64 s (bands at 189 k-points) on 16 vCPUs.", "r²SCAN+rVV10 single point with band energies (10 atoms, 81 k-points, bands at 1 k-point): 20 s on 4 vCPUs (AMD EPYC).", "Together these used 24 vCPU-minutes and 20 s of an H100."]}}